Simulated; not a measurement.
{"formula": "Ba3Sb2", "space_group": "R-3c", "property": "effective masses", "method": {"name": "r²SCAN+rVV10 without spin–orbit coupling or phonons, as the bare bands' conductivity masses, averaged over each edge's carriers at 300 K", "program": "The DFT code and BoltzTraP2 26.3.1", "known_error": "In our tests against HSE06 with spin–orbit coupling, r²SCAN's mean masses were 8% off for the electrons of 12 semiconductors and 13% off for the holes of nine, which were mostly too light."}, "notes": ["A carrier's mass is the harmonic mean over directions.", "The distance to the next band is the least at one k-point, among the states within 0.1 eV of the edge.", "Spin–orbit coupling on its heavy atoms can change the masses markedly.", "Coordinates of k are in the reciprocal axes of the conventional cell.", "The remaining notes are on the crystal's structure and ground state.", "The gap in r²SCAN+rVV10 is typically 20 to 30% too narrow, by our tests."], "caution": "The crystal's structure or ground state is in some doubt; see the notes after the results.", "structure": {"cell": {"a": 8.829, "c": 22.742}, "sites": [["Ba", "18e", 0.2907, 0, 0.25], ["Sb", "12c", 0, 0, 0.1434]], "relaxed_in": "r²SCAN+rVV10", "starting_structure": "a calculated one from the Alexandria database"}, "values": {"electron_mass_mₑ": 0.28, "electron_masses_by_direction_mₑ": {"in the ab plane": 0.34, "along c": 0.21}, "electron_density_of_states_mass_mₑ": 0.28, "effective_density_of_conduction_states_at_300_K_per_cm3": 3.7e+18, "conduction_bottom_at": "Γ", "distance_to_the_next_conduction_band_eV": 0.64, "hole_mass_mₑ": 1.7, "hole_masses_by_direction_mₑ": {"in the ab plane": 1.6, "along c": 1.8}, "hole_density_of_states_mass_mₑ": 5.8, "effective_density_of_valence_states_at_300_K_per_cm3": 3.5e+20, "valence_top_at": "zone-boundary point k = (0, 0.5, 1)", "distance_to_the_next_valence_band_eV": 0.0}, "ground_state": {"method": "r²SCAN+rVV10", "program": "dft", "energy_above_hull_meV_per_atom": 109, "magnetic_order": "none"}, "notes_on_the_results": {"notes": ["The remaining notes are on the crystal's structure and ground state.", "The crystal lies 109 meV per atom above another structure of this formula, one from our own calculations in space group Pnma."]}, "run_times": {"this_property": ["r²SCAN+rVV10 single point with band energies, 2 runs (10 atoms, 25 k-points): 8 s (bands at 19 k-points) and 10 s (bands at 1 k-point) on 4 vCPUs.", "r²SCAN+rVV10 single point with band energies, 5 runs (10 atoms, 25 k-points): from 17 s (bands at 260 k-points) to 35 s (bands at 320 k-points) on 16 vCPUs, summing to 2.0 min.", "BoltzTraP2, band interpolation and Boltzmann transport (10 atoms, 9 bands, 470 irreducible k-points): 14 s on 4 vCPUs (AMD EPYC).", "Together these used 34 vCPU-minutes."]}}